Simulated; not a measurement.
{"formula": "ZrRh", "space_group": "Cmcm", "property": "optical response and colour of a metal", "method": {"name": "r²SCAN", "program": "dft", "known_error": "In our tests on 21 metals, its reflectance near 633 nm missed the measured one by 4 percentage points in the median, but by 19 to 28 in copper, TiN and AuAl₂, and in an earlier test by 38 in VN."}, "notes": ["The spectrum is that of independent particles, without local fields or spin–orbit coupling. The free electrons' damping isn't calculated, but taken as 0.1 eV. The transitions between bands are smeared by 0.1 eV, and their lifetimes, which would smooth peaks and dips, are left out.", "A reflectance is a flat surface's at normal incidence, and the colour is that of its mirror reflection in daylight. They and ε are means over polarisations. The film is free-standing and has that mean ε, and the sunlight is AM1.5G. The sphere is far smaller than the wavelength, and a value for a range is a mean over photon energy. The dip is the lowest clear local minimum from 390 to 750 nm, and its place is only rough.", "The lowest plasmon is taken as the first energy at which ε₁ rises through zero with an ε₂ under 2, or under 5 if that zero is sharp. The strongest peak of energy loss can lie far higher. Over 8 eV ε₁ often grazes zero, so the plasmon can be many eV wide, and another zero could have counted. Its energy hasn't been tested against measurement."], "caution": "The crystal's structure or ground state is in some doubt; see the notes after the results.", "structure": {"cell": {"a": 3.218, "b": 10.055, "c": 4.453}, "sites": [["Zr", "4c", 0, 0.1403, 0.25], ["Rh", "4c", 0, 0.4067, 0.25]], "relaxed_in": "r²SCAN", "starting_structure": "a calculated one from the Alexandria database"}, "values": {"unscreened_plasma_energy_of_free_electrons_eV": 4.5, "least_unscreened_plasma_energy_over_polarisations_eV": 3.44, "polarisation_of_plasmon_and_onset": "along c", "lowest_plasmon_eV": 10.26, "interband_onset_eV": null, "reflectance_percent": {"450 nm": 50, "550 nm": 53, "633 nm": 55, "650 nm": 56}, "permittivity_at_633_nm": {"ε1": 1.2, "ε2": 23}, "dip_in_reflectance": {"wavelength_nm": 410, "reflectance_percent": 47}, "interband_ε2": {"0.5 eV": 65, "0.75 eV": 35, "1 eV": 23, "1.25 eV": 19, "1.5 eV": 20, "2 eV": 22, "3 eV": 17, "5 eV": 12}, "colour_CIELAB": {"L*": 78, "a*": 0, "b*": 3, "C*": 3}, "sunlight_absorbed_by_an_opaque_piece_percent": 43, "daylight_through_a_10_nm_film_percent": 21, "width_of_hyperbolic_range_eV": 0.0, "absorption_of_a_small_sphere_in_water_um2_per_um3": {"400 to 700 nm": 13, "700 to 1350 nm": 5.2}, "mean_interband_ε2_from_800_to_2500_nm": 29}, "ground_state": {"method": "r²SCAN", "program": "dft", "energy_above_hull_meV_per_atom": 20, "magnetic_order": "none"}, "notes_on_the_results": {"notes": ["The free electrons' plasma energy is 4.50 eV (4.8 along a, 3.4 along b and 5.1 along c). The plasmon is given for light polarised along c, where the crystal conducts best. That polarisation's ε₁ first rises through zero at 1.30 eV, but with an ε₂ of 14 that is too damped to count as a plasmon. The lowest zero that is sharp, or has little loss, is the plasmon at 10.26 eV.", "Up to 8 eV, the mean ε₂ of the transitions between bands has a local peak of 29 at 1.8 eV. For light polarised along c, the ε₂ of the transitions between bands is already over 1 at 0.3 eV, the lowest energy that is looked at, so no onset is given. A clear window, in which it stays under 1 just above the plasmon, is looked for only where the plasmon lies under 5 eV.", "At 633 nm, by axis, ε is −1.5 + 23i along a, −0.25 + 25i along b and 5.3 + 22i along c. Depending on the polarisation, it reflects 57% along a, 57% along b and 52% along c, a contrast of 5 points.", "Between 0.5 and 5 eV, a small sphere of it in water absorbs with its most prominent peak at 1.36 eV, where its cross-section for each volume is 6.6 μm² per μm³ and ε is 3.4 + 13i for the polarisation that absorbs most. By 5 eV that cross-section has risen further, to 43. The sphere's plasmon needs ε₁ near −3.5 and a small ε₂.", "From 1.85 eV to 2.92 eV, ε₁ is negative for one polarisation and positive for another, and that is the widest of several such stretches. But to count as hyperbolic it has to be larger in size than ε₂ in both, and no such range is 0.05 eV wide. Within that stretch it comes nearest at 2.32 eV, where ε is −3.5 + 18i along a, 7.2 + 20i along b and 5.0 + 22i along c.", "The remaining notes are on the crystal's structure and ground state.", "The crystal's relaxation began in space group P2_1/m with 4 atoms in the primitive cell, and ended within 0.03 Å of the higher symmetry of space group Cmcm.", "The crystal lies 20 meV per atom above another structure of this formula, one from the Materials Project in space group Pnma."]}, "run_times": {"this_property": ["r²SCAN single point with independent-particle optics (4 atoms, 840 k-points, 42 empty bands, k·p interpolation between the k-points): 34 min on 4 vCPUs (Intel Xeon)."]}}